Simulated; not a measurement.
{"formula": "In2AlN3", "space_group": "Cmc2_1", "property": "point defect", "of": {"defect": "In on Al's site"}, "method": {"name": "HSE06 supercell at one k-point, with the atoms held where r²SCAN left them after a search in PBEsol, and corrected for its size", "program": "VASP 6.6.1, with our DFT code for the band gap and the permittivities, and pydefect 0.10.1 for the correction", "known_error": "This sort of defect wasn't checked systematically, but donors' levels deeper than 0.1 eV were 0.3 eV from measured ones on average, and anion vacancies' 0.5 eV."}, "notes": ["Charges from +2 to −2 were calculated, in a supercell of 72 atoms whose images lie 10.2 Å apart. There, at one mean-value k-point, away from Γ, VASP relaxed 15 defect structures with PBEsol, and then, with r²SCAN, the best at each charge that the defect held. A relaxation stops, often at its first step in the second functional, once it is predicted to gain under 4 meV more in the first or 8 meV in the second, and that gain is counted. One that runs out of steps may have up to 50 meV left. The size correction (after Kumagai and Oba) uses a static permittivity of 10.5 to 12.1 by axis.", "VASP then ran HSE06 on one of the defect's structures and on the perfect cell, with the atoms held. Those are the states that were stable in r²SCAN or might become so, and the hybrid hasn't tested any other charge. The valence-band top is the perfect cell's highest level, moved by r²SCAN's step from its k-point to the true top, and the gap of 2.1 eV is HSE06's by our DFT code.", "An electron that might trap itself beside it wasn't sought. Only the nearest neighbours are listed, so longer bonds may be left out.", "The remaining notes are on the crystal's structure and ground state.", "The gap in r²SCAN is typically 20 to 30% too narrow, by our tests."], "structure": {"cell": {"a": 10.206, "b": 5.874, "c": 5.442}, "sites": [["In", "8b", 0.1619, 0.1736, 0], ["Al", "4a", 0, 0.341, 0.4976], ["N", "4a", 0, 0.3681, 0.1487], ["N", "8b", 0.1512, 0.1817, 0.601]], "relaxed_in": "r²SCAN", "starting_structure": "a calculated one from the Alexandria database"}, "values": {"host_band_gap_eV": 2.06, "stable_charges": [0], "transition_levels": []}, "ground_state": {"method": "r²SCAN", "program": "our DFT code", "energy_above_hull_meV_per_atom": 12, "magnetic_order": "none"}, "notes_on_the_results": {"notes": ["The defect is neutral at every Fermi level, with no level found in the gap. No positive state was found to be stable in the gap. No negative state was found to be stable in the gap.", "Counting from the valence-band top, the study from r²SCAN's energies, in the same gap, has no level in the gap.", "At a charge of 0, it has 4 N at 2.10 Å, where Al had 4 N at 1.90 Å."]}, "run_times": {"this_property": ["Our DFT code, r²SCAN single point (12 atoms, 72 k-points): 8 s on 4 vCPUs (Intel Xeon Platinum 8259CL).", "Our DFT code, HSE06 single point with band energies (12 atoms, 90 k-points, bands at 1 k-point): 50 s on 16 vCPUs (AMD EPYC).", "Our DFT code, r²SCAN single point with band energies (12 atoms, 150 k-points, bands at 4 k-points): 12 s on 4 vCPUs (AMD EPYC).", "Our DFT code, r²SCAN DFPT Γ-point phonons, permittivity and Born charges with their ground state (12 atoms, 144 k-points, 576-point k-mesh for the density and further k-points of its own for the field's response): 8.1 min on 4 vCPUs (Intel Xeon 6975P-C).", "pydefect, finite-size charge corrections, 15 runs: 2 to 3 s each on 4 vCPUs, summing to 34 s.", "Its runs, timed or not, include those on the perfect crystal, and the semilocal search for the defect's structures."]}}